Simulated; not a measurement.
{"step": "CHOH* → HCO* + H*", "face": "C49-TiSi₂(021)", "about": "Part of a network of reactions for the thermal atomic layer deposition of TiSi2 on itself. The slab was cut from the crystal at rev-vdW-DF2's lattice (a = 3.537, b = 13.585, c = 3.572 Å), and is 8.6 Å thick, with its lowest 56% of atoms held and Si outermost. In rev-vdW-DF2 it had the lowest surface energy, by only 0.1%, of 34 endings of 9 low-index faces that aren't polar, each in its smallest cell, at chemical potentials midway between those of the film's equilibria with its two neighbouring solids. In rev-vdW-DF2's tests of this slab with Cl, CO and an adatom, a finer k-mesh than the energies' moved an energy of adsorption by up to 0.010 eV (0.7%), a wider cell (where the site was the same) by 0.01 eV (0.8%), and more held layers by 0.04 eV (3.3%), where the percentages are of those energies' mean size. By rev-vdW-DF2's static energies this ending would take up more Si even at the film's Si-poor limit, so a lone fragment here binds to a face that would probably be partly covered. The solid TiSi2 of a cycle's reactions is the usual form, against which this one's static energy is -0.015 eV an atom in rev-vdW-DF2. The film is taken to be this form of the crystal, though it may grow in another, or be amorphous.", "method": "Plane-wave PAW DFT in our DFT code. rev-vdW-DF2 made the structures and vibrations, from starts that learned potentials proposed, and r²SCAN+rVV10, optB88-vdW and RPBE are single points on those structures. optB88-vdW is close kin to rev-vdW-DF2, so their agreement shows little, and RPBE has no dispersion, so it binds large fragments too weakly. A star marks what is adsorbed. Each fragment is alone in its cell on a clean face, where a film that grows is crowded and rough. Energies are electronic, with no zero-point energy unless they say so. The slab is Ti30Si60, with its lowest 50 atoms held, in a cell of 1.36 nm² by 25 Å, with a dipole correction. Its k-mesh is 2×2 shifted for structures and 3×3 for energies, which are extrapolated from a Gaussian smearing of 0.2 eV. Each energy had a search for lower electronic states. rev-vdW-DF2's also tested for a magnet, and the other methods have spin only where it found one. Wavenumbers are with the slab held still, so by the reduced mass the stretch of a bond to one of its atoms is too low, by up to about half where that atom is much the lighter. Reactants and products are each at their lowest found, and apart, from runs that aren't among those timed here. Atoms count as bonded within 1.22 times the sum of their covalent radii plus 0.1 Å, and hollows of different stacking aren't told apart.", "search": "The learned potential PET-MAD began 18 scans and 40 guesses with the bonds half made, and refined the lowest, which it also tried at 24 other places. Another learned potential climbed from 32 copies of the lowest tops. DFT tried 3 of the lowest paths, and a lower one may exist. Moves between sites and conformers are taken to be faster than the step. One calculator jumped between all these structures, which is the likely cause of any warning on its trajectory's energy.", "known_errors": ["Against 15 barriers of small molecules on Ru, Rh, Ir and NiAl, derived from measurements (three are those of functionals that match molecular beams, one of them RPBE), the mean absolute error was 0.41 eV (46% of the mean size) in rev-vdW-DF2, 0.50 (55%) in r²SCAN+rVV10, 0.35 (39%) in optB88-vdW and 0.16 (18%) in RPBE. On average rev-vdW-DF2 put the 7 from the gas 0.56 eV (77%) too low, the 5 splittings on the surface 0.29 eV (31%) too low and the 3 recombinations 0.28 eV (22%) too high. In rev-vdW-DF2, 29 differences between them of over 0.2 eV (0.87 on average) were 58% off, and 86% had the right sign. So rev-vdW-DF2 missed our pass mark (0.2 eV and 25%, with differences under 50% off and 85% right in sign). RPBE met it. Trends between faces are barely tested. No measured case had a halogen, a precursor or a large ligand, or was on Mo or a silicide.", "A random 162 steps were searched again on PET-MAD alone, about three times as hard and from another seed. In rev-vdW-DF2 its top was over 0.1 eV lower (about 14% of a typical barrier) in 24, and that much higher in 11. Only 10 of the lower ones were converged saddles that lead to the products, and those were at most 0.5 eV lower.", "As a test of the program alone, VASP made r²SCAN+rVV10 single points on the same structures for 1099 steps of smaller fragments without spin. Its barriers differed from our DFT code's by a mean 0.004 eV (0.6% of their mean size), and by at most 0.03."], "outcome": "The top is a saddle that was converged on DFT's forces, with a negative curvature along its mode. DFT relaxations from its two sides gave the structures before and after it. Those could stop at 0.05 eV/Å, so either may be a shelf and no true minimum.", "top_above_the_reactants_eV": {"rev-vdW-DF2": 0.38, "r²SCAN+rVV10": 0.47, "optB88-vdW": 0.42, "RPBE": 0.4, "range": "0.09 eV, 22% of their mean size (0.09 eV without RPBE)"}, "reaction_energy_eV": {"rev-vdW-DF2": -0.65, "r²SCAN+rVV10": -0.71, "optB88-vdW": -0.67, "RPBE": -0.71, "range": "0.06 eV, 9% of their mean size (0.06 eV without RPBE)", "signs": "agree"}, "rates": {"about": "By transition-state theory, at kT/h over the highest in free energy of the top and the two sides, with no tunnelling, diffusion or count of equivalent paths. Where two fragments meet, a constant is per site, and is to be multiplied by both coverages. The adsorbate's atoms vibrate harmonically on a rigid slab, with imaginary modes and those under 50 cm⁻¹ raised to that, which understates the entropy of what is loosely bound.", "°C": [200, 300, 400], "forward": {"rev-vdW-DF2_zero_point_change_to_the_top_eV": -0.2, "rev-vdW-DF2_prefactor_over_the_top_at_300_°C_per_s": "1.2e+13", "log10_rate_constant_per_s": {"rev-vdW-DF2": [11.1, 11.5, 11.8], "r²SCAN+rVV10": [10.2, 10.7, 11.1], "optB88-vdW": [10.7, 11.2, 11.5], "RPBE": [10.9, 11.3, 11.6], "range": [0.9, 0.8, 0.7], "range_without_RPBE": [0.9, 0.8, 0.7]}}, "backward": {"rev-vdW-DF2_zero_point_change_to_the_top_eV": -0.09, "rev-vdW-DF2_prefactor_over_the_top_at_300_°C_per_s": "6.6e+12", "log10_rate_constant_per_s": {"rev-vdW-DF2": [2.8, 4.6, 5.9], "r²SCAN+rVV10": [1.3, 3.4, 4.8], "optB88-vdW": [2.2, 4.1, 5.4], "RPBE": [2.0, 4.0, 5.3], "range": [1.5, 1.2, 1.1], "range_without_RPBE": [1.5, 1.2, 1.1]}}}, "in_rev-vdW-DF2": {"apart": {"CHOH*": "C to 1 Si and 1 Ti; O to 1 Ti", "HCO*": "C to 1 Si; O to 1 Ti", "H*": "H to 1 Si"}, "along_the_path": {"before": {"eV_against_the_top_on_the_structures_mesh": -0.38, "parting_O3–H4_Å": 0.99, "bonded": "C to 1 Si and 1 Ti; O to 1 Ti"}, "top": {"eV_against_the_top_on_the_structures_mesh": 0.0, "parting_O3–H4_Å": 1.28, "bonded": "C to 1 Si and 2 Ti; O to 1 Ti; H to 1 Si"}, "after": {"eV_against_the_top_on_the_structures_mesh": -0.86, "parting_O3–H4_Å": 2.48, "bonded": "C to 1 Si and 1 Ti; O to 1 Ti; H to 1 Si"}}, "at_the_top": {"bonds_to_the_slab_Å": {"C1–Si(s)": [1.86], "C1–Ti(s)": [2.34, 2.49], "O3–Ti(s)": [2.12], "H4–Si(s)": [1.76]}, "own_bonds_Å": {"C1–H2": 1.11, "C1–O3": 1.38}, "bader_charge_e": -1.33, "bader_charges_e": {"C1": -0.49, "H2": 0.04, "O3": -1.02, "H4": 0.14}, "work_function_eV": {"clean": 4.95, "with_it": 4.94}, "d_band_centre_of_the_bonded_atoms_when_clean_eV": 1.01, "largest_move_of_a_slab_atom_Å": 0.42, "wavenumbers_cm-1": "1261i 153 244 302 332 537 638 879 1014 1068 1203 2822", "structure_Å": "C1 0.00 0.00 0.75; H2 0.36 -0.94 1.24; O3 -1.27 0.39 1.13; H4 -2.20 -0.45 0.84; Ti(s) 1.06 -1.40 -1.01; Ti(s) -1.39 0.82 -0.94; Si(s) 1.19 1.27 0.10; Si(s) -3.31 -1.23 -0.28"}}, "run_times": ["a search for a fragment's poses with the learned potential PET-MAD (94 atoms): 147 s on 16 vCPUs (AMD EPYC).", "a search for a step's saddles with the learned potential PET-MAD (94 atoms): 504 s on 16 vCPUs (AMD EPYC).", "rev-vdW-DF2 search for a saddle and its ends in our DFT code, with the learned potential PET-MAD choosing the steps, 2 runs (94 atoms): 530 to 618 s each on 16 vCPUs (AMD EPYC, Intel Xeon).", "rev-vdW-DF2 relaxation of a slab in our DFT code (90 atoms): 52 s on 16 vCPUs (Intel Xeon).", "rev-vdW-DF2 single point on a slab in our DFT code, with a search for lower electronic states, 3 runs (90 to 94 atoms): 31 to 560 s each on 16 vCPUs (AMD EPYC, Intel Xeon).", "r²SCAN+rVV10 single point on a slab in our DFT code, with a search for lower electronic states, 2 runs (90 to 94 atoms): 119 to 191 s each on 16 vCPUs (AMD EPYC).", "optB88-vdW single point on a slab in our DFT code, with a search for lower electronic states, 2 runs (90 to 94 atoms): 33 to 119 s each on 16 vCPUs (AMD EPYC, Intel Xeon).", "RPBE single point on a slab in our DFT code, with a search for lower electronic states, 2 runs (90 to 94 atoms): 40 to 44 s each on 16 vCPUs (AMD EPYC).", "searches for saddles and their ends with a learned potential, and not DFT (94 atoms): 25 s on one shared H100.", "rev-vdW-DF2 force constants of an adsorbate by finite differences in our DFT code (94 atoms): 405 s on 16 vCPUs (AMD EPYC)."]}